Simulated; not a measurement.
{"formula": "BaLaPtTe3", "space_group": "Cmcm", "property": "orbital make-up of the electronic states", "method": {"name": "r²SCAN+rVV10, with Löwdin's projections of the states", "program": "our DFT code", "known_error": "In our tests on 61 crystals, our DFT code and VASP agreed within 0.05 eV on a centre and 1 point on a share nine times in ten, but another choice of orbitals often changes a share by 10 to 60% of itself, and typically moves a centre by 0.1 eV, or by 0.3 for an early metal's d and 0.7 for a metal's p."}, "notes": ["Our DFT code projects the states on free atoms' orbitals, made orthogonal by Löwdin's method, and our own script averages over energy, so counts and shares are approximate.", "A shell's centre is the mean energy of the middle 80% of its filled states, over all its element's atoms, and its marks are the means around their 10% and 90% points. Its count includes its share of the bonds, so a formally empty shell has one too.", "Energies are from the Fermi level, and states are counted down to −12 eV, or −17 for Ba 5p, La 5d, Te 5s and Te 5p. A shell may have gaps between its marks, so its centre is a mean and needn't be a level. Weight in a distant band can pull a mark far out, and the centre too.", "Densities of states are of both spins, and are converged to about 5%, except beside narrow peaks and in dips. Those at the Fermi level are averaged over about 0.1 eV, so beside a steep edge they take in its tail.", "The rest of the states lies in shells that aren't named, such as most elements' outer s, or in no orbital, as between the atoms. Most metals' empty p shells aren't projected on, so their neighbours' counts and shares take in part of that weight.", "The empty d shell of Ba is projected on for the shares, and not for the counts.", "The d shells of Ba and La are wide enough to take in part of the neighbours' states, so their weight in the filled states and at the Fermi level can be too high.", "The f shell of La is empty in the free atom, so its count is mixed in from other states, and its weight in the filled states and at the Fermi level depends much on the projection.", "These states are calculated without spin–orbit coupling, which would split Ba 5p, Pt 5d and Te 5p."], "values": {"filled_shells": {"Ba 5p": {"electrons_per_atom": 6.0, "centre_eV": -13.49, "lower_mark_eV": -13.7, "upper_mark_eV": -12.7}, "La 5d": {"electrons_per_atom": 2.1, "centre_eV": null, "lower_mark_eV": null, "upper_mark_eV": -0.6}, "La 4f": {"electrons_per_atom": 0.2, "centre_eV": -1.31, "lower_mark_eV": -4.4, "upper_mark_eV": -0.2}, "Pt 5d": {"electrons_per_atom": 9.2, "centre_eV": -2.63, "lower_mark_eV": -4.2, "upper_mark_eV": -0.6}, "Te 5s": {"electrons_per_atom": 1.7, "centre_eV": -10.9, "lower_mark_eV": -11.9, "upper_mark_eV": -9.0}, "Te 5p": {"electrons_per_atom": 4.7, "centre_eV": -2.55, "lower_mark_eV": -4.5, "upper_mark_eV": -0.7}}, "states_at_the_fermi_level_per_eV_per_atom": 0.5, "mean_states_per_eV_per_atom_in_ranges_from_the_fermi_level": {"−1.5 to 0 eV": 0.79, "−0.3 to 0 eV": 0.67, "0 to 0.3 eV": 0.42, "0 to 1.5 eV": 0.13}, "shares_at_the_fermi_level_percent": {"Te 5p": 47, "Pt 5d": 33, "La 5d": 8, "Ba 5d": 4, "La 4f": 4, "Te 5s": 1, "the rest": 4}, "states_at_the_fermi_level_per_eV_per_atom_of_its_element": {"Ba 5d": 0.11, "La 5d": 0.24, "La 4f": 0.11, "Pt 5d": 0.99, "Te 5s": 0.01, "Te 5p": 0.46}}, "structure": {"cell": {"a": 4.4, "b": 15.097, "c": 11.698}, "sites": [["Ba", "4c", 0, 0.2519, 0.25], ["La", "4a", 0, 0, 0], ["Pt", "4c", 0, 0.5271, 0.25], ["Te", "4c", 0, 0.9276, 0.25], ["Te", "8f", 0, 0.3546, 0.5701]], "relaxed_in": "r²SCAN+rVV10", "starting_structure": "a calculated one from the Alexandria database"}, "ground_state": {"method": "r²SCAN+rVV10", "program": "our DFT code", "energy_above_hull_meV_per_atom": 121, "magnetic_order": "none"}, "notes_on_the_results": {"notes": ["Part of La 5d lies far down, among the s bands, which pull its lower mark down to −9.2 eV, and can pull its centre too, which comes out at −2.81 eV, so neither is given as a value.", "Within 1.5 eV of the Fermi level the density of states, per eV and atom and averaged over about 0.1 eV, is highest (1.27) at −1.45 eV. Unaveraged, it is under 0.002, as in a gap or a very light band, from about +0.73 to +1.18 eV."]}, "run_times": {"this_property": ["Our DFT code, r²SCAN+rVV10 single point with density of states, 2 runs (12 atoms, 243 k-points, 1,536-point k-mesh for the density of states): 74 s to 1.9 min each on 16 vCPUs.", "Of these, the runs added for the analysis of the shells (methods run: r²SCAN+rVV10) used 30 vCPU-minutes.", "Of these, the runs added for the analysis of the Fermi level (methods run: r²SCAN+rVV10) used 20 vCPU-minutes.", "A calculation may also rest on runs that weren't added for it."]}}